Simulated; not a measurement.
{"formula": "IrBiP", "space_group": "P2_1/c", "property": "phonon spectrum", "method": {"name": "harmonic phonons by finite displacements in r²SCAN", "program": "The DFT code for the forces and phonopy 4.13 for the interpolation, with our own scripts for the force constants and sums", "known_error": "In our tests of r²SCAN on insulators without moments, the highest optical frequency at Γ, without any longitudinal shift, was typically 1.3% from the measured one (91 crystals) and the entropy at 298 K 1.2% (62), with nine in ten within about 6 and 4%, but one soft polar mode was 30% too low."}, "notes": ["The force constants are from frozen waves at 8 distinct wavevectors, on a superlattice that is at least 12 Å across.", "The LO–TO splitting is from Born charges and ε∞ found by perturbation theory with r²SCAN.", "The sums over the modes are given whether or not the crystal survives to each temperature, and leave out anharmonicity and thermal expansion.", "An instability between the calculated wavevectors could be missed, as could a weak one to a uniform strain.", "The Debye temperature is that of a Debye spectrum with the same mean frequency, and can lie far from the usual one, which rests on the sound waves.", "The dispersion's lines are in the reciprocal axes of the conventional cell, and run from Γ up to the wave that doubles the primitive cell. A point with * is interpolated, which is least sure for the lowest branches, and can make a real mode imaginary. At ζ = 0 the longitudinal modes have their shift for that direction.", "Wavevectors q are in the reciprocal axes of the conventional cell.", "The vibrations are calculated without spin–orbit coupling, which can shift them with such heavy atoms.", "The remaining notes are on the crystal's structure and ground state.", "Without spin–orbit coupling, the gap in r²SCAN of a compound of Pb, Bi or Po can be far wider than the real one, as it is in PbTe and Bi₂Te₃."], "structure": {"cell": {"a": 6.415, "b": 6.31, "c": 6.387, "beta": 112.63}, "sites": [["Ir", "4e", 0.1953, 0.0253, 0.2001], ["Bi", "4e", 0.3444, 0.6243, 0.1426], ["P", "4e", 0.1435, 0.14, 0.8321]], "relaxed_in": "r²SCAN", "starting_structure": "a calculated one from the Open Quantum Materials Database"}, "values": {"has_imaginary_modes": false, "highest_frequency_cm-1": 454, "optical_frequencies_at_gamma_cm-1": [76, 80, 93, 98, 99, 100, 119, 120, 123, 135, 142, 143, 143, 148, 149, 149, 154, 155, 159, 183, 189, 287, 293, 310, 314, 324, 332, 337, 346, 395, 402, 405, 454], "frequencies_at_zone_boundary_cm-1": {"q = (1/2, 0, 0)": [51, 60, 67, 69, 98, 104, 104, 109, 111, 115, 117, 119, 120, 135, 136, 137, 141, 148, 149, 160, 162, 164, 190, 191, 296, 296, 300, 324, 324, 336, 347, 351, 397, 402, 408, 450], "q = (0, 0, 1/2)": [60, 60, 67, 67, 102, 102, 104, 104, 107, 107, 117, 117, 131, 131, 139, 139, 147, 147, 156, 156, 164, 164, 191, 191, 293, 293, 314, 314, 329, 329, 344, 344, 397, 397, 432, 432], "q = (0, 1/2, 0)": [60, 60, 73, 73, 96, 96, 98, 98, 112, 112, 118, 118, 122, 122, 137, 137, 149, 149, 156, 156, 160, 160, 187, 187, 286, 286, 309, 309, 336, 336, 348, 348, 399, 399, 437, 437], "q = (1/2, 0, 1/2)": [74, 74, 81, 81, 92, 92, 104, 104, 107, 107, 118, 118, 125, 125, 142, 142, 148, 148, 151, 151, 165, 165, 185, 185, 296, 296, 302, 302, 331, 331, 349, 349, 397, 397, 435, 435], "q = (1/2, 1/2, 1/2)": [76, 76, 84, 84, 95, 95, 97, 97, 105, 105, 122, 122, 134, 134, 144, 144, 145, 145, 154, 154, 155, 155, 186, 186, 295, 295, 303, 303, 336, 336, 352, 352, 404, 404, 436, 436], "q = (1/2, 1/2, 0)": [81, 81, 88, 88, 94, 94, 103, 103, 104, 104, 112, 112, 133, 133, 140, 140, 143, 143, 151, 151, 161, 161, 192, 192, 296, 296, 309, 309, 337, 337, 351, 351, 399, 399, 436, 436], "q = (0, 1/2, 1/2)": [83, 83, 86, 86, 94, 94, 98, 98, 103, 103, 117, 117, 130, 130, 142, 142, 148, 148, 153, 153, 158, 158, 193, 193, 296, 296, 303, 303, 335, 335, 350, 350, 406, 406, 430, 430]}, "dispersion_cm-1": {"(ζ, 0, 0)": {"ζ = 0": [0, 0, 0, 76, 80, 93, 98, 99, 100, 119, 121, 123, 135, 142, 143, 143, 149, 149, 152, 155, 159, 163, 183, 189, 287, 293, 310, 323, 324, 332, 344, 346, 395, 402, 410, 454], "ζ = 1/4*": [31, 35, 63, 75, 80, 97, 98, 101, 103, 117, 119, 120, 135, 138, 141, 143, 146, 148, 151, 157, 158, 162, 187, 190, 292, 293, 306, 323, 325, 334, 346, 348, 396, 402, 409, 452], "ζ = 1/2": [51, 60, 67, 69, 98, 104, 104, 109, 111, 115, 117, 119, 120, 135, 136, 137, 141, 148, 149, 160, 162, 164, 190, 191, 296, 296, 300, 324, 324, 336, 347, 351, 397, 402, 408, 450]}, "(0, ζ, 0)": {"ζ = 0": [0, 0, 0, 76, 80, 93, 98, 99, 104, 119, 120, 123, 135, 142, 143, 148, 148, 149, 149, 154, 159, 160, 183, 189, 287, 293, 311, 314, 324, 337, 341, 346, 395, 403, 405, 454], "ζ = 1/4*": [31, 41, 63, 82, 84, 86, 97, 99, 102, 117, 118, 123, 132, 134, 142, 142, 147, 149, 154, 154, 159, 161, 185, 188, 286, 290, 309, 312, 330, 338, 344, 348, 394, 403, 417, 450], "ζ = 1/2": [60, 60, 73, 73, 96, 96, 98, 98, 112, 112, 118, 118, 122, 122, 137, 137, 149, 149, 156, 156, 160, 160, 187, 187, 286, 286, 309, 309, 336, 336, 348, 348, 399, 399, 437, 437]}, "(0, 0, ζ)": {"ζ = 0": [0, 0, 0, 76, 80, 93, 98, 99, 100, 119, 121, 123, 142, 142, 143, 143, 149, 149, 152, 155, 159, 159, 183, 189, 287, 293, 310, 324, 328, 332, 342, 346, 395, 402, 406, 454], "ζ = 1/4*": [34, 37, 64, 77, 79, 97, 99, 102, 103, 114, 119, 120, 135, 140, 140, 145, 148, 148, 152, 155, 162, 163, 187, 190, 289, 296, 308, 321, 329, 331, 343, 345, 394, 401, 415, 448], "ζ = 1/2": [60, 60, 67, 67, 102, 102, 104, 104, 107, 107, 117, 117, 131, 131, 139, 139, 147, 147, 156, 156, 164, 164, 191, 191, 293, 293, 314, 314, 329, 329, 344, 344, 397, 397, 432, 432]}}, "density_of_states": {"bin_width_cm-1": 25, "percent_of_modes": [0, 1, 4, 14, 15, 16, 11, 6, 0, 0, 0, 6, 6, 10, 2, 3, 4, 4, 0]}, "mean_frequency_cm-1": 200, "mean_frequency_by_element_cm-1": {"Ir": 146, "Bi": 114, "P": 340}, "debye_temperature_of_the_mean_frequency_K": 383, "widest_gap_cm-1": 93, "branch_groups": [{"branches": 22, "range_cm-1": [0, 166], "kinetic_energy_percent": {"Bi": 53, "Ir": 44}}, {"branches": 2, "range_cm-1": [183, 193], "kinetic_energy_percent": {"Ir": 88, "Bi": 10}}, {"branches": 8, "range_cm-1": [286, 353], "kinetic_energy_percent": {"P": 94}}, {"branches": 4, "range_cm-1": [393, 454], "kinetic_energy_percent": {"P": 96}}], "zero_point_energy_meV_per_atom": 37.2, "vibrational_free_energy_meV_per_atom": {"50 K": 37, "100 K": 33, "200 K": 16, "298 K": -12, "600 K": -138, "1000 K": -364}, "vibrational_entropy_J_per_K_mol_atoms": {"50 K": 3.1, "100 K": 10.4, "200 K": 22.6, "298 K": 31.2, "600 K": 47.8, "1000 K": 60.3}, "isochoric_heat_capacity_J_per_K_mol_atoms": {"50 K": 6.8, "100 K": 14.2, "200 K": 20.5, "298 K": 22.7, "600 K": 24.3, "1000 K": 24.7}, "isochoric_specific_heat_at_298_K_J_per_g_K": 0.157, "mean_on_site_force_constant_N_per_m": {"Ir": 273, "Bi": 182, "P": 221}, "rms_displacement_along_one_axis_at_298_K_Å": {"Ir": 0.054, "Bi": 0.062, "P": 0.063}, "rms_displacement_along_one_axis_at_0_K_Å": {"Ir": 0.026, "Bi": 0.028, "P": 0.042}, "rms_displacement_by_axis_at_298_K_Å": {"Ir": {"a": 0.055, "b": 0.054, "c": 0.055}, "Bi": {"a": 0.062, "b": 0.06, "c": 0.063}, "P": {"a": 0.064, "b": 0.062, "c": 0.062}}}, "ground_state": {"method": "r²SCAN", "program": "dft", "energy_above_hull_meV_per_atom": 9, "magnetic_order": "none"}, "notes_on_the_results": {"notes": ["The optical frequencies at Γ are without the shift of the longitudinal modes, which takes none above the highest.", "The zone's boundary is listed only where a wave doubles the cell. The softest mode there has 47% of its kinetic energy on Bi and 45% on Ir, and moves the atoms mostly along c."]}, "run_times": {"this_property": ["r²SCAN single point, 82 runs: from 11 s to 2.4 min (both of those: 12 atoms, 256 k-points) on 16 vCPUs, summing to 75 min.", "r²SCAN DFPT permittivity and Born charges with their ground state (12 atoms, 180 k-points, 640-point k-mesh for the density and further k-points of its own for the field's response): 90 s on 16 vCPUs (AMD EPYC).", "phonopy, phonon spectrum and thermal properties from given force constants (12 atoms): 3 s on 4 vCPUs (AMD EPYC).", "phonopy, phonon density of states from given force constants (12 atoms): 2 s on 4 vCPUs (AMD EPYC).", "phonopy, phonon dispersion from given force constants (12 atoms): 1 s on 4 vCPUs (AMD EPYC).", "Together these used 20 vCPU-hours."]}}